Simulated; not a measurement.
{"formula": "EuMnOsP2", "space_group": "I-4m2", "property": "plasma frequency and Fermi velocity", "method": {"name": "r²SCAN", "program": "The DFT code and BoltzTraP2 26.3.1", "known_error": "In our tests on 28 metals, its plasma frequencies missed the measured ones by 13% in the median and were mostly too high, most of all in the magnets Fe and FeSn, at 1.7 and 2.6 times the measured."}, "notes": ["BoltzTraP2 interpolated the bands from 219 irreducible k-points. The sums over the Fermi surface are at 300 K, without spin–orbit coupling, averaged over magnetic domains. The plasma frequency is Drude's, unscreened. All electrons are taken to have one mean free path λ, which isn't calculated. Correlations that make electrons heavier are left out.", "These are the figures of the magnetic order that is given, and can change much with that order.", "The remaining notes are on the crystal's structure and ground state.", "r²SCAN puts Eu's filled 4f levels too high, which narrows the gap of a compound of divalent Eu or closes it, and its volume can be 5% too small.", "r²SCAN can give a metal moments that are too large, or that the real one lacks, and can choose the wrong order."], "caution": "The crystal's structure or ground state is in some doubt; see the notes after the results.", "values": {"plasma_frequency_eV": 2.67, "rms_fermi_velocity_1e5_m_per_s": 2.99, "resistivity_times_mean_free_path_1e-16_ohm_m2": 22.7, "lowest_plasma_frequency_eV": 1.83, "highest_plasma_frequency_eV": 3.0, "resistivity_times_mean_free_path_along_best_axis_1e-16_ohm_m2": 18.6, "resistivity_times_mean_free_path_along_worst_axis_1e-16_ohm_m2": 41.0}, "structure": {"cell": {"a": 3.84, "c": 11.81}, "sites": [["Eu", "2a", 0, 0, 0], ["Mn", "2c", 0, 0.5, 0.25], ["Os", "2d", 0, 0.5, 0.75], ["P", "4e", 0, 0, 0.3642]], "relaxed_in": "r²SCAN", "starting_structure": "a calculated one from the Open Quantum Materials Database"}, "ground_state": {"method": "r²SCAN", "program": "dft", "energy_above_hull_meV_per_atom": 51, "magnetic_order": "antiferromagnetic"}, "notes_on_the_results": {"notes": ["The plasma frequency is 3.00 eV in the ab plane and 1.83 along c, with a root mean square of 2.67. On their own k-mesh, these sums have 0.53 states per eV and atom at the Fermi level.", "The resistivity times λ is 18.6 × 10⁻¹⁶ Ω m² in the ab plane and 41.0 along c, with a harmonic mean of 22.7.", "The remaining notes are on the crystal's structure and ground state.", "The crystal's relaxation moved far from the starting structure."]}, "run_times": {"this_property": ["r²SCAN single point with band energies, 3 runs (10 atoms, 600 k-points, spin-polarised): from 15 s (bands at 90 k-points) to 36 s (bands at 320 k-points) on 16 vCPUs (AMD EPYC), summing to 74 s.", "BoltzTraP2, band interpolation and Boltzmann transport, 2 runs (10 atoms, 20 bands): 6 s (90 irreducible k-points) and 6 s (219 irreducible k-points) on 4 vCPUs (AMD EPYC).", "Together these used 21 vCPU-minutes."]}}